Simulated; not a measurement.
{"formula": "Pt2NiAl", "space_group": "P4/mmm", "property": "magnetic moments under pressure", "method": {"name": "r²SCAN, from cells of slightly less and more volume with the shape and atoms relaxed, at 0 K", "program": "dft", "known_error": "In our tests of r²SCAN on three strongly magnetic metals, the net moment's fall with pressure was within 12% of the measured one in two of them, but three times too small in YFe₂, and in 29 crystals whose d ln m/d ln V was 1 or more, another meta-GGA found no magnetic order in half, and typically differed by a factor of two in the rest."}, "notes": ["The values leave out spin–orbit coupling.", "The remaining notes are on the crystal's structure and ground state.", "r²SCAN can give a metal moments that are too large, or that the real one lacks, and can choose the wrong order."], "values": {"log_moment_slope_with_log_volume": 1.02, "hydrostatic_bulk_modulus_GPa": 228}, "structure": {"cell": {"a": 3.89, "c": 3.577}, "sites": [["Pt", "2e", 0, 0.5, 0.5], ["Ni", "1a", 0, 0, 0], ["Al", "1c", 0.5, 0.5, 0]], "relaxed_in": "r²SCAN", "starting_structure": "a calculated one from the Alexandria database"}, "ground_state": {"method": "r²SCAN", "program": "dft", "energy_above_hull_meV_per_atom": 0, "magnetic_order": "ferromagnetic"}, "notes_on_the_results": {"notes": ["With 2% less and more volume (steps of 0.02 in ln V), and the shape and atoms relaxed, in the same magnetic order, the pressure changes by +4.78 and −4.34 GPa, which is a bulk modulus of 228 GPa. Each 1% of volume changes a by 0.31% and c by 0.38%.", "The integral of the spin density's size, which is 0.28 μB per atom, changes by −2.06% when squeezed and by +2.04% when stretched, so d ln m/d ln V is 1.02. The net moment changes by −0.010 and +0.010 μB per formula unit."]}, "run_times": {"this_property": ["r²SCAN relaxation in a fixed cell, 7 runs (4 atoms, 3,744 k-points, spin-polarised, 1 step): 9 to 13 s each on 16 vCPUs (AMD EPYC), summing to 77 s."]}}